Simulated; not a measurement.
{"formula": "Rb2CaCu2Cl6", "space_group": "C2/m", "property": "orbital make-up of the electronic states", "method": {"name": "r²SCAN+rVV10, with Löwdin's projections of the states", "program": "our DFT code", "known_error": "In our tests on 61 crystals, our DFT code and VASP agreed within 0.05 eV on a centre and 1 point on a share nine times in ten, but another choice of orbitals often changes a share by 10 to 60% of itself, and typically moves a centre by 0.1 eV, or by 0.3 for an early metal's d and 0.7 for a metal's p."}, "notes": ["Our DFT code projects the states on free atoms' orbitals, made orthogonal by Löwdin's method, and our own script averages over energy, so counts and shares are approximate.", "A shell's centre is the mean energy of the middle 80% of its filled states, over all its element's atoms, and its marks are the means around their 10% and 90% points. Its count includes its share of the bonds, so a formally empty shell has one too.", "Energies are from the valence-band top, and states are counted down to −12 eV, or −17 for Rb 4p and Cl 3p. A shell may have gaps between its marks, so its centre is a mean and needn't be a level. Weight in a distant band can pull a mark far out, and the centre too.", "The shares of the highest filled and the lowest empty state are means over any states that are degenerate with them. Those within 0.3 eV can differ, since a flatter band nearby can outweigh that state.", "The empty d shell of Ca is projected on for the shares, and not for the counts.", "The d shell of Ca is wide enough to take in part of the neighbours' states, so its weight in the filled states can be too high.", "These states are calculated without spin–orbit coupling, which would split Rb 4p.", "The remaining notes are on the crystal's structure and ground state.", "r²SCAN binds monovalent Cu in halides too weakly against divalent Cu and the metal, by 0.3 to 0.5 eV for each Cu atom in our tests against measurement. So it makes the real CuCl, CuBr and CuI unstable, and halides with less Cu too stable.", "r²SCAN+rVV10 puts Cu's and Ag's filled d levels too high, so such a compound's gap is typically 1 to 2 eV too narrow, and can close."], "caution": "Some of these results are doubtful; see the notes after them.", "structure": {"cell": {"a": 12.698, "b": 7.311, "c": 7.489, "beta": 121.3}, "sites": [["Rb", "4i", 0.2326, 0, 0.7115], ["Ca", "2a", 0, 0, 0], ["Cu", "4i", 0.4478, 0, 0.2968], ["Cl", "4i", 0.2458, 0, 0.1628], ["Cl", "8j", 0.0465, 0.247, 0.3007]], "relaxed_in": "r²SCAN+rVV10", "starting_structure": "a calculated one from the Alexandria database"}, "values": {"filled_shells": {"Rb 4p": {"electrons_per_atom": 6.0, "centre_eV": -10.72, "lower_mark_eV": -10.8, "upper_mark_eV": -10.7}, "Cu 3d": {"electrons_per_atom": 9.8, "centre_eV": -0.84, "lower_mark_eV": -3.1, "upper_mark_eV": -0.2}, "Cl 3p": {"electrons_per_atom": 5.7, "centre_eV": -3.67, "lower_mark_eV": -4.9, "upper_mark_eV": -2.1}}, "shares_within_0.3_eV_of_the_valence_band_top_percent": {"Cu 3d": 77, "Cl 3p": 19, "Ca 3d": 1, "the rest": 2}, "shares_within_0.3_eV_of_the_conduction_band_bottom_percent": {"Cl 3p": 9, "Cu 3d": 5, "Ca 3d": 4, "the rest": 82}, "shares_of_the_highest_filled_state_percent": {"Cu 3d": 72, "Cl 3p": 25, "the rest": 2}, "shares_of_the_lowest_empty_state_percent": {"Cl 3p": 6, "Cu 3d": 6, "Ca 3d": 1, "the rest": 88}}, "ground_state": {"method": "r²SCAN+rVV10", "program": "our DFT code", "energy_above_hull_meV_per_atom": 46, "magnetic_order": "none"}, "notes_on_the_results": {"notes": ["The highest energy at which Rb 4p holds most of the states is −10.67 eV, and the next band begins 4.85 eV above that.", "The rest of the states lies in shells that aren't named, such as most elements' outer s, or in no orbital, as between the atoms. At the conduction-band bottom it is so large that the named shells are a poor description. Most metals' empty p shells aren't projected on, so their neighbours' counts and shares take in part of that weight."]}, "run_times": {"this_property": ["Our DFT code, r²SCAN+rVV10 single point with density of states, 2 runs (11 atoms, 100 k-points, 900-point k-mesh for the density of states): 41 to 52 s each on 16 vCPUs (Intel Xeon).", "Of these, the runs added for the analysis of the shells (methods run: r²SCAN+rVV10) used 14 vCPU-minutes.", "Of these, the runs added for the analysis of the band edges (methods run: r²SCAN+rVV10) used 11 vCPU-minutes.", "A calculation may also rest on runs that weren't added for it."]}}